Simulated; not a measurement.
{"formula": "Co21B6Sb2", "space_group": "Fm-3m", "property": "a calculation that gave no result", "of": {"calculation": "harmonic phonons", "settings": {"functional": "r2SCAN", "listed": true, "wide": true}}, "method": {"name": "harmonic phonons, for the crystal as relaxed in r²SCAN", "program": "dft"}, "notes": ["The remaining notes are on the crystal's structure and ground state.", "r²SCAN puts the magnetic metals Cr, Fe and Co too low in energy beside many of their compounds, so one that has been made can seem unstable, most of all where that element is among its competing phases.", "r²SCAN can give a metal moments that are too large, or that the real one lacks, and can choose the wrong order."], "caution": "Some of these results are doubtful; see the notes after them.", "structure": {"cell": {"a": 10.501}, "sites": [["Co", "4a", 0, 0, 0], ["Co", "32f", 0.3837, 0.3837, 0.3837], ["Co", "48h", 0, 0.1695, 0.1695], ["B", "24e", 0.2771, 0, 0], ["Sb", "8c", 0.25, 0.25, 0.25]], "relaxed_in": "r²SCAN", "starting_structure": "a measured one from the Crystallography Open Database"}, "ground_state": {"method": "r²SCAN", "program": "dft", "energy_above_hull_meV_per_atom": 49, "magnetic_order": "ferromagnetic"}, "notes_on_the_results": {"notes": ["Those differ slightly, which adds to the error of any difference between the runs, and can by itself fail a check.", "No spectrum is given, since one of its calculations didn't finish."]}, "run_times": {"this_calculation": ["r²SCAN single point (29 atoms, 8×8×8 k-mesh, spin-polarised): 47 s on 16 vCPUs (Intel Xeon).", "r²SCAN single point, 7 runs (58 atoms, 256 k-points, spin-polarised): 10 to 28 min each on 32 vCPUs, summing to 2.0 h.", "r²SCAN single point, 6 runs (29 atoms, 8×8×8 k-mesh, spin-polarised): 85 min to 2.5 h each on 16 vCPUs, summing to 11 h.", "r²SCAN single point, 4 runs (58 atoms, 256 k-points, spin-polarised): 3.3 to 4.0 h each on 32 vCPUs, summing to 15 h.", "r²SCAN single point, unfinished (58 atoms, 256 k-points, spin-polarised): 5.0 h on 32 vCPUs (Intel Xeon).", "Together these used 875 vCPU-hours."]}}